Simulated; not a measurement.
{"formula": "MgSiP2", "space_group": "I-42d", "property": "relaxed structure and ground state", "method": {"name": "BLYP", "program": "dft", "in_general": "The crystal is relaxed with density functional theory in a plane-wave PAW code, using BLYP, a GGA functional, with spin. DFT starts from a learned potential's guess (PET-MAD or PET-OMat) where that lies near the starting structure, and from the starting structure too where the guess goes far. A few collinear magnetic orders are tried wherever a moment survives, and the relaxation keeps the starting symmetry unless such an order lowers it. All this is at 0 K, for perfectly ordered crystals, without zero-point energy, spin–orbit coupling, a Hubbard U or long-range dispersion forces."}, "structure": {"cell": {"a": 5.768, "c": 10.546}, "sites": [["Mg", "4a", 0, 0, 0], ["Si", "4b", 0, 0, 0.5], ["P", "8d", 0.2898, 0.25, 0.125]], "relaxed_in": "BLYP", "starting_structure": "a calculated one from the Open Quantum Materials Database", "before_relaxation": {"space_group": "I-42d", "cell": {"a": 5.737, "c": 10.253}, "sites": [["Mg", "4a", 0, 0, 0], ["Si", "4b", 0, 0, 0.5], ["P", "8d", 0.2911, 0.25, 0.125]]}}, "values": {"volume_Å3_per_atom": 21.93, "density_g_per_cm3": 2.16, "formation_energy_eV_per_atom": -0.535, "band_gap_eV": 1.73, "least_direct_gap_eV": 1.73, "magnetic_order": "none"}, "notes_on_the_results": {"notes": ["Relaxed MgSiP₂: space group I-42d, 8 atoms in the primitive cell, 21.93 Å³ per atom, 2.16 g/cm³", "Neighbours: Mg has 4 P at 2.57 Å [MgP₄ tetrahedron, angles 105 to 118°]. Si has 4 P at 2.30 Å [SiP₄ tetrahedron]. P has 2 Si at 2.30 Å (116° apart) and 2 Mg at 2.57 Å. The shortest Mg–Mg distance is 3.91 Å, Mg–Si 3.91 Å and Si–Si 3.91 Å.", "Formation energy: −0.535 eV per atom, from hcp Mg (space group P6_3/mmc), Si (space group Fd-3m) and black P (space group Cmce; measured enthalpies start from red P or else from white P, which lies higher).", "Magnetism: no moments survive from a start with parallel spins.", "Band gap (BLYP): 1.73 eV, direct, at Γ."]}, "run_times": {"this_calculation": ["BLYP single point, 2 runs (8 atoms): 10 s (245 k-points) and 13 s (75 k-points, spin-polarised) on 4 vCPUs (Intel Xeon).", "BLYP relaxation (8 atoms, 75 k-points, 7 steps): 38 s on 4 vCPUs (Intel Xeon).", "BLYP single point with band energies, 2 runs (8 atoms, 75 k-points): 6 s (bands at 11 k-points) and 11 s (bands at 38 k-points) on 4 vCPUs (Intel Xeon).", "Together these used 5.2 vCPU-minutes."]}}